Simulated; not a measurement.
{"formula": "TaTe5", "space_group": "Cmcm", "property": "band gap", "method": {"name": "HSE06, without phonons or spin–orbit coupling, but for the values that name the coupling", "program": "dft", "known_error": "In our tests HSE06 closed several narrow gaps, of up to 0.3 eV, and an optical one of 0.75 eV. A zero can also be false where the real crystal has a lower symmetry."}, "notes": ["The calculation keeps the crystal's symmetry, so it could miss a gap that needs orbitals or charges to order, or atoms to pair."], "values": {"band_gap_eV": 0.0, "band_gap_with_spin_orbit_eV": 0.0}, "structure": {"cell": {"a": 3.796, "b": 14.282, "c": 13.955}, "sites": [["Ta", "4c", 0, 0.1987, 0.25], ["Te", "4c", 0, 0.8477, 0.25], ["Te", "8f", 0, 0.2984, 0.0669], ["Te", "8f", 0, 0.4165, 0.6501]], "relaxed_in": "r²SCAN+rVV10", "starting_structure": "a calculated one from the Alexandria database"}, "ground_state": {"method": "r²SCAN+rVV10", "program": "dft", "energy_above_hull_meV_per_atom": 67, "band_gap_eV": 0.0, "band_gap_with_spin_orbit_eV": 0.0, "magnetic_order": "none"}, "notes_on_the_results": {"notes": ["When HSE06 is made self-consistent with spin–orbit coupling, there is still no gap."]}, "run_times": {"this_property": ["HSE06 single point with band energies (12 atoms, 40 k-points, bands at 7 k-points): 3.0 min on 16 vCPUs (AMD EPYC).", "HSE06 single point (12 atoms, 40 k-points): 85 s on 16 vCPUs (AMD EPYC 9R45).", "r²SCAN+SOC single point with band energies (12 atoms, 80 k-points, with a search for the band edges over many further k-points): 35 s on 16 vCPUs (AMD EPYC).", "HSE06+SOC single point with band energies (12 atoms, 40 k-points, bands at 4 k-points): 7.1 min on 16 vCPUs (AMD EPYC).", "r²SCAN single point (12 atoms, 24 k-points): 11 s on 4 vCPUs (AMD EPYC).", "r²SCAN single point (12 atoms, 324 k-points): 20 s on 16 vCPUs (AMD EPYC).", "r²SCAN single point with band energies (12 atoms, 225 k-points, bands at 124 k-points): 25 s on 16 vCPUs (AMD EPYC).", "Together these used 3.4 vCPU-hours."]}}